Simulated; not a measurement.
{"step": "SiCl2I* → SiClI* + Cl*", "face": "Ti₅Si₃(0001)", "about": "Part of a network of reactions for the thermal atomic layer deposition of Ti5Si3 on itself. The slab was cut from the crystal at rev-vdW-DF2's lattice (a = 7.444, c = 5.105 Å), and is 7.7 Å thick, with its lowest 53% of atoms held and Si and Ti outermost. In rev-vdW-DF2 it had the lowest surface energy of 13 endings of 3 low-index faces that aren't polar, each in its smallest cell, at chemical potentials midway between those of the film's equilibria with its two neighbouring solids. It's a magnet in rev-vdW-DF2, with up to 0.3 μB on an atom, and the learned potentials that proposed its structures take no spin. In rev-vdW-DF2's tests of this slab with Cl, CO and an adatom, a finer k-mesh than the energies' moved an energy of adsorption by up to 0.005 eV (0.2%), and more held layers by 0.08 eV (3.8%), where the percentages are of those energies' mean size. The moments lie in the slab's held underside, and the calculated crystal has none. They vary by a few μB a cell with the method and the k-mesh, at little cost in energy. r²SCAN+rVV10 would make the clean slab a stronger magnet, and 10 meV an atom lower than without spin, but that state isn't used.", "method": "Plane-wave PAW DFT in our DFT code. rev-vdW-DF2 made the structures and vibrations, from starts that learned potentials proposed, and r²SCAN+rVV10, optB88-vdW and RPBE are single points on those structures. optB88-vdW is close kin to rev-vdW-DF2, so their agreement shows little, and RPBE has no dispersion, so it binds large fragments too weakly. A star marks what is adsorbed. Each fragment is alone in its cell on a clean face, where a film that grows is crowded and rough. Energies are electronic, with no zero-point energy unless they say so. The slab is Ti54Si36, with its lowest 48 atoms held, in a cell of 1.44 nm² by 25 Å, with a dipole correction. Its k-mesh is 2×2 shifted for structures and 3×3 shifted for energies, which are extrapolated from a Gaussian smearing of 0.2 eV. Each energy had a search for lower electronic states. rev-vdW-DF2's also tested for a magnet, and the other methods have spin only where it found one. Wavenumbers are with the slab held still, so by the reduced mass the stretch of a bond to one of its atoms is too low, by up to about half where that atom is much the lighter. Reactants and products are each at their lowest found, and apart, from runs that aren't among those timed here. Atoms count as bonded within 1.22 times the sum of their covalent radii plus 0.1 Å, and hollows of different stacking aren't told apart.", "search": "The learned potential PET-MAD began 18 scans and 40 guesses with the bonds half made, and refined the lowest, which it also tried at 24 other places. Another learned potential climbed from 32 copies of the lowest tops. DFT tried 2 of the lowest paths, and a lower one may exist. Moves between sites and conformers are taken to be faster than the step. One calculator jumped between all these structures, which is the likely cause of any warning on its trajectory's energy.", "known_errors": ["Against 15 barriers of small molecules on Ru, Rh, Ir and NiAl, derived from measurements (three are those of functionals that match molecular beams, one of them RPBE), the mean absolute error was 0.41 eV (46% of the mean size) in rev-vdW-DF2, 0.50 (55%) in r²SCAN+rVV10, 0.35 (39%) in optB88-vdW and 0.16 (18%) in RPBE. On average rev-vdW-DF2 put the 7 from the gas 0.56 eV (77%) too low, the 5 splittings on the surface 0.29 eV (31%) too low and the 3 recombinations 0.28 eV (22%) too high. In rev-vdW-DF2, 29 differences between them of over 0.2 eV (0.87 on average) were 58% off, and 86% had the right sign. So rev-vdW-DF2 missed our pass mark (0.2 eV and 25%, with differences under 50% off and 85% right in sign). RPBE met it. Trends between faces are barely tested. No measured case had a halogen, a precursor or a large ligand, or was on Mo or a silicide.", "A random 162 steps were searched again on PET-MAD alone, about three times as hard and from another seed. In rev-vdW-DF2 its top was over 0.1 eV lower (about 14% of a typical barrier) in 24, and that much higher in 11. Only 10 of the lower ones were converged saddles that lead to the products, and those were at most 0.5 eV lower.", "As a test of the program alone, VASP made r²SCAN+rVV10 single points on the same structures for 1099 steps of smaller fragments without spin. Its barriers differed from our DFT code's by a mean 0.004 eV (0.6% of their mean size), and by at most 0.03."], "outcome": "The top is a saddle that was converged on DFT's forces, with a negative curvature along its mode. DFT relaxations from its two sides gave the structures before and after it. Those could stop at 0.05 eV/Å, so either may be a shelf and no true minimum.", "top_above_the_reactants_eV": {"rev-vdW-DF2": 0.58, "r²SCAN+rVV10": 0.74, "optB88-vdW": 0.55, "RPBE": 0.62, "range": "0.19 eV, 31% of their mean size (0.19 eV without RPBE)"}, "reaction_energy_eV": {"rev-vdW-DF2": -1.48, "r²SCAN+rVV10": -1.48, "optB88-vdW": -1.47, "RPBE": -1.28, "range": "0.20 eV, 14% of their mean size (0.01 eV without RPBE)", "signs": "agree"}, "rates": {"about": "By transition-state theory, at kT/h over the highest in free energy of the top and the two sides, with no tunnelling, diffusion or count of equivalent paths. Where two fragments meet, a constant is per site, and is to be multiplied by both coverages. The adsorbate's atoms vibrate harmonically on a rigid slab, with imaginary modes and those under 50 cm⁻¹ raised to that, which understates the entropy of what is loosely bound.", "°C": [200, 300, 400], "forward": {"rev-vdW-DF2_zero_point_change_to_the_top_eV": -0.02, "rev-vdW-DF2_prefactor_over_the_top_at_300_°C_per_s": "6.2e+12", "log10_rate_constant_per_s": {"rev-vdW-DF2": [6.8, 7.8, 8.6], "r²SCAN+rVV10": [5.1, 6.4, 7.4], "optB88-vdW": [7.1, 8.2, 8.9], "RPBE": [6.4, 7.6, 8.4], "range": [2.0, 1.8, 1.5], "range_without_RPBE": [2.0, 1.8, 1.5]}}, "backward": {"rev-vdW-DF2_zero_point_change_to_the_top_eV": -0.01, "rev-vdW-DF2_prefactor_over_the_top_at_300_°C_per_s": "9.8e+12", "log10_rate_constant_per_s": {"rev-vdW-DF2": [-8.9, -5.0, -2.3], "r²SCAN+rVV10": [-10.6, -6.5, -3.6], "optB88-vdW": [-8.4, -4.6, -2.0], "RPBE": [-7.1, -3.6, -1.1], "range": [3.5, 2.9, 2.5], "range_without_RPBE": [2.2, 1.9, 1.6]}}}, "in_rev-vdW-DF2": {"apart": {"SiCl2I*": "Cl to 1 Ti (×2); Si to 3 Ti; I to 1 Ti", "Cl*": "Cl to 3 Ti", "SiClI*": "Cl to 1 Ti; Si to 3 Ti; I to 1 Ti"}, "along_the_path": {"before": {"eV_against_the_top_on_the_structures_mesh": -0.58, "parting_Si2–Cl3_Å": 2.16, "bonded": "Cl to 1 Ti (×2); Si to 3 Ti; I to 1 Ti"}, "top": {"eV_against_the_top_on_the_structures_mesh": 0.0, "parting_Si2–Cl3_Å": 3.15, "bonded": "Cl to 1 Ti (×2); Si to 3 Ti; I to 1 Ti"}, "after": {"eV_against_the_top_on_the_structures_mesh": 0.0, "parting_Si2–Cl3_Å": 3.27, "bonded": "Cl to 1 Ti; Si to 3 Ti; Cl to 1 Si and 1 Ti; I to 1 Ti"}}, "at_the_top": {"bonds_to_the_slab_Å": {"Cl1–Ti(s)": [2.58], "Si2–Ti(s)": [2.46, 2.59, 2.61], "Cl3–Ti(s)": [2.36], "I4–Ti(s)": [2.96]}, "own_bonds_Å": {"Cl1–Si2": 2.19, "Si2–I4": 2.57}, "bader_charge_e": -1.39, "bader_charges_e": {"Cl1": -0.71, "Si2": 0.33, "Cl3": -0.6, "I4": -0.41}, "work_function_eV": {"clean": 4.54, "with_it": 4.86}, "d_band_centre_of_the_bonded_atoms_when_clean_eV": 0.95, "moment_of_the_cell_μB": {"clean": 2.07, "with_it": 1.45}, "largest_move_of_a_slab_atom_Å": 0.42, "wavenumbers_cm-1": "22i 41 56 64 92 97 138 175 215 258 311 391", "structure_Å": "Cl1 0.00 0.00 2.46; Si2 -1.79 -0.97 1.64; Cl3 -4.50 0.50 2.29; I4 -1.71 -3.25 2.82; Ti(s) -0.11 -0.10 -0.12; Ti(s) -1.75 -2.89 -0.11; Ti(s) -3.53 -0.01 0.20"}}, "doubts": ["Some of these results are doubtful; see the notes after them."], "notes_on_the_results": {"doubts": ["SiCl2I* has no spin in r²SCAN+rVV10, which would make the slab a stronger magnet. Its energy includes rev-vdW-DF2's change with spin less the clean slab's, of -0.01 eV.", "SiCl2I* had the program's warning on its electronic state: unconfirmed state.", "Cl* has no spin in r²SCAN+rVV10, which would make the slab a stronger magnet. Its energy includes rev-vdW-DF2's change with spin less the clean slab's, of -0.03 eV.", "Cl* had the program's warning on its electronic state: unconfirmed state.", "SiClI* has no spin in r²SCAN+rVV10, which would make the slab a stronger magnet. Its energy includes rev-vdW-DF2's change with spin less the clean slab's, of -0.01 eV.", "SiClI* had the program's warning on its electronic state: unconfirmed state.", "The top has no spin in r²SCAN+rVV10, which would make the slab a stronger magnet. Its energy includes rev-vdW-DF2's change with spin less the clean slab's, of 0.00 eV.", "The top had the program's warning on its electronic state: unconfirmed state."]}, "run_times": ["a search for a fragment's poses with the learned potential PET-MAD (94 atoms): 487 s on 16 vCPUs (Intel Xeon).", "a search for a step's saddles with the learned potential PET-MAD (94 atoms): 2,130 s on 16 vCPUs (Intel Xeon).", "rev-vdW-DF2 search for a saddle and its ends in our DFT code, with the learned potential PET-MAD choosing the steps, 2 runs (94 atoms): 1,406 to 1,985 s each on 16 vCPUs (AMD EPYC).", "rev-vdW-DF2 relaxation of a slab in our DFT code (90 atoms): 360 s on 16 vCPUs (AMD EPYC).", "rev-vdW-DF2 single point on a slab in our DFT code, with a search for lower electronic states, 5 runs (90 to 94 atoms): 38 to 9,352 s each on 16 vCPUs (AMD EPYC, Intel Xeon).", "r²SCAN+rVV10 single point on a slab in our DFT code, with a search for lower electronic states, 2 runs (90 to 94 atoms): 203 to 334 s each on 16 vCPUs (AMD EPYC, Intel Xeon).", "optB88-vdW single point on a slab in our DFT code, with a search for lower electronic states, 2 runs (90 to 94 atoms): 889 to 2,811 s each on 16 vCPUs (AMD EPYC, Intel Xeon).", "RPBE single point on a slab in our DFT code, with a search for lower electronic states, 2 runs (90 to 94 atoms): 873 to 1,175 s each on 16 vCPUs (AMD EPYC).", "searches for saddles and their ends with a learned potential, and not DFT (94 atoms): 18 s on one shared H100.", "rev-vdW-DF2 force constants of an adsorbate by finite differences in our DFT code (94 atoms): 864 s on 16 vCPUs (AMD EPYC)."]}